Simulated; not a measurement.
{"formula": "Rh", "space_group": "Fm-3m", "property": "the elastic constants, and the bulk, shear and Young's moduli, in a hybrid", "method": {"name": "small strains in a hybrid, starting from the crystal as relaxed in r²SCANh", "program": "dft", "run_in": "r²SCANh", "as_run": ["The DFT code strained the relaxed crystal in r²SCANh. Its stresses are corrected for a coarse k-mesh by runs of r²SCAN. r²SCAN has next to no gap there, so that correction is rough. With unscreened exchange a metal's shear constants may be further off."], "in_general": "The crystal is strained slightly along each independent direction, in the hybrid that relaxed it and its own magnetic order. Each cell's atoms are relaxed on a coarse k-mesh, and r²SCAN's change of stress on a fine one corrects for that, except in a magnetic or correlated insulator, or where a strain nearly closes r²SCAN's gap. The moduli are Hill's means at 0 K. The DFT code relaxes the crystal and each strained cell's atoms, and gives the stresses. Our own scripts combine them and fit the constants."}, "caution": "Some of these results are doubtful; see the notes after them.", "structure": {"cell": {"a": 3.784}, "sites": [["Rh", "4a", 0, 0, 0]], "relaxed_in": "r²SCANh", "starting_structure": "a measured one from the Crystallography Open Database"}, "values": {"bulk_modulus_in_GPa": 296, "shear_modulus_in_GPa": 174, "Young's_modulus_in_GPa": 436}, "notes_on_the_results": {"notes": ["The DFT code strained the relaxed crystal in r²SCANh. Its stresses are corrected for a coarse k-mesh by runs of r²SCAN. r²SCAN has next to no gap there, so that correction is rough. With unscreened exchange a metal's shear constants may be further off.", "Elastic constants in GPa (atoms relaxed under strains of about 2%): C₁₁ = 473, C₁₂ = 208, C₄₄ = 208.", "A polycrystal, by Hill's mean: bulk modulus 296 GPa, shear modulus 174 GPa, Young's modulus 436 GPa, Poisson's ratio 0.25.", "With 4,913 k-points on the coarse mesh in place of 3,375, the bulk and shear moduli are 296 and 174 GPa, and single strains' stiffnesses move by up to 1%.", "Held at the hybrid's lattice and not its own, and with its atoms relaxed, r²SCAN gives a bulk modulus of 303 GPa and a shear modulus of 170 GPa."], "on_the_method": {"caveats": ["With 4,913 k-points on the coarse mesh in place of 3,375, the bulk and shear moduli are 296 and 174 GPa, and single strains' stiffnesses move by up to 1%."]}}, "run_times": {"this_calculation": ["r²SCAN relaxation in a fixed cell for the elastic constants (1 atom, 30×30×30 k-mesh, 1 step): 6 s on 4 vCPUs (Intel Xeon).", "r²SCAN relaxation in a fixed cell for the elastic constants, 2 runs (1 atom, 30×30×30 k-mesh, 1 step): 6 to 11 s each on 16 vCPUs (AMD EPYC).", "r²SCANh relaxation in a fixed cell for the elastic constants, 2 runs (1 atom, 15×15×15 k-mesh, 1 step): 1.8 to 4.2 min each on 16 vCPUs (AMD EPYC).", "r²SCAN single point for the elastic constants, 6 runs (1 atom): from 3 s (15×15×15 k-mesh) to 17 s (30×30×30 k-mesh) on 4 vCPUs, summing to 43 s.", "r²SCANh single point for the elastic constants, 2 runs (1 atom, 17×17×17 k-mesh): 65 to 95 s each on 16 vCPUs (AMD EPYC).", "Together these used 2.4 vCPU-hours."]}}